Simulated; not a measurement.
{"formula": "CdGaPS", "space_group": "R3m", "property": "Raman spectrum", "method": {"name": "harmonic modes at Γ, from force constants, Born charges and Raman tensors by perturbation theory in r²SCAN, with Placzek's formula for a powder's areas at 532 nm and 300 K, off resonance", "program": "The DFT code, with our own scripts for the modes, their symmetries and their areas", "known_error": "In our tests on 40 insulators, half of 110 measured Raman lines were met within 1.4%, and nine in ten within 7%; the line of largest area was the one that is measured strongest in 8 of 10 crystals (whose spectra we took from memory), and no efficiency was set against a measured one."}, "notes": ["Strongest means of largest area. Widths aren't calculated, and a narrow line may stand taller.", "Only a few kinds of bond are examined in naming a mode's motion, so it may also stretch others.", "The remaining notes are on the crystal's structure and ground state.", "The gap in r²SCAN is typically 20 to 30% too narrow, by our tests."], "caution": "Some of these results are doubtful; see the notes after them.", "structure": {"cell": {"a": 3.949, "c": 19.997}, "sites": [["Cd", "3a", 0, 0, 0], ["Ga", "3a", 0, 0, 0.4949], ["P", "3a", 0, 0, 0.1261], ["S", "3a", 0, 0, 0.6112]], "relaxed_in": "r²SCAN", "starting_structure": "a calculated one, made by putting other elements into a structure from the Materials Project or the Crystallography Open Database and relaxing it with the learned potential PET-OMat"}, "values": {"lines_allowed_by_symmetry": 6, "strongest_line_cm-1": 340, "strongest_line_percent_of_area": 41, "strongest_line_efficiency_1e-9_per_cm_per_sr": 280, "total_efficiency_1e-9_per_cm_per_sr": 680, "lines": [{"frequency_cm-1": 59, "symmetry": "E", "area_percent_of_strongest": 41, "kinetic_energy_and_motion": "Ga 42%, Cd 37%, P 17%"}, {"frequency_cm-1": 182, "symmetry": "A1", "area_percent_of_strongest": 7, "kinetic_energy_and_motion": "Cd 49%, Ga 42%"}, {"frequency_cm-1": 241, "symmetry": "E", "area_percent_of_strongest": 34, "kinetic_energy_and_motion": "S 82%, Cd 17%"}, {"frequency_cm-1": 308, "symmetry": "A1", "area_percent_of_strongest": 16, "kinetic_energy_and_motion": "S 37%, P 31%, Ga 29%; stretches Ga–S"}, {"frequency_cm-1": 340, "symmetry": "E", "area_percent_of_strongest": 100, "kinetic_energy_and_motion": "P 71%, Ga 29%; stretches Ga–P"}, {"frequency_cm-1": 342, "symmetry": "A1", "area_percent_of_strongest": 45, "kinetic_energy_and_motion": "P 56%, S 42%"}], "optical_modes_by_where_symmetry_allows_them": {"Raman and infrared": "3A1 + 3E"}, "mean_electronic_permittivity": 7.48}, "ground_state": {"method": "r²SCAN", "program": "dft", "energy_above_hull_meV_per_atom": 39, "magnetic_order": "none"}, "notes_on_the_results": {"notes": ["With a least direct gap of only 1.68 eV in r²SCAN, the Raman strengths are rough, and in our test a gap of 1.2 eV gave ZnO the wrong strongest line. They grow fast as a gap narrows, so any error in the gap shows in them, and a laser of 2.33 eV that is near the real gap, or above it, gives other strengths, by resonance.", "Polar modes are given at their transverse frequencies, with only the Raman area that is scattered within about 15 cm⁻¹ of those. Their longitudinal and oblique waves scatter at other frequencies, up to 371 cm⁻¹, and are left out of the lines, the total and the shares.", "A separate calculation of its harmonic spectrum, by frozen waves, found no imaginary mode at its own wavevectors."]}, "run_times": {"this_property": ["r²SCAN DFPT Γ-point phonons, permittivity and Born charges with their ground state (4 atoms, 196 k-points, 784-point k-mesh for the density and further k-points of its own for the field's response): 95 s on 4 vCPUs (AMD EPYC).", "r²SCAN DFPT Raman tensors and χ⁽²⁾ with their ground state (4 atoms, 6×6×6 k-mesh, 15×15×15 k-mesh for the density and further k-points of its own for the field's response): 4.9 min on 16 vCPUs (AMD EPYC).", "Together these used 85 vCPU-minutes."]}}